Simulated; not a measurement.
{"formula": "Mg2Rh5ZnAs2", "space_group": "P4/mbm", "property": "relaxed structure and formation energy", "method": {"name": "r²SCAN", "program": "dft", "known_error": "On compounds other than oxides and halides in our tests, it missed measured formation enthalpies by 0.06 eV per atom and volumes by 1.6% on average. Its competing phases and elements may have used any of our builds. Put on one zero, their energies agreed within 0.13 meV per atom in nine of ten, but about one magnetic run in fifty ended in another state."}, "notes": ["A learned potential took the relaxation's first steps, and DFT finished it. No distortion of lower symmetry was looked for, except any that an order of spins or orbitals brings, so the crystal may be unstable against one.", "The hull is built from a list of measured and predicted phases of these elements, in the same method. Most of those were relaxed by a learned potential and then loosely by DFT, which in a few left the potential's cell as it was.", "In our tests the cohesive energies of 22 transition metals missed by 0.4 eV per atom on average, and a compound carries its elements' errors in proportion.", "The states at the Fermi level are averaged over about 0.1 eV.", "A label such as Rh1 counts that element's sites, in the structure's order.", "Our list of phases has no other structure of this formula, so none was compared."], "structure": {"cell": {"a": 9.398, "c": 3.442}, "sites": [["Mg", "4g", 0.1696, 0.6696, 0], ["Rh", "2c", 0, 0.5, 0.5], ["Rh", "8j", 0.072, 0.2019, 0.5], ["Zn", "2a", 0, 0, 0], ["As", "4g", 0.368, 0.868, 0]], "relaxed_in": "r²SCAN", "before_relaxation": {"source": "a calculated one from the Alexandria database", "space_group": "P4/mbm", "cell": {"a": 9.497, "c": 3.471}, "sites": [["Mg", "4g", 0.1699, 0.6699, 0], ["Rh", "2c", 0, 0.5, 0.5], ["Rh", "8j", 0.0723, 0.2018, 0.5], ["Zn", "2a", 0, 0, 0], ["As", "4g", 0.3683, 0.8683, 0]]}}, "values": {"formation_energy_eV_per_atom": -0.511, "energy_above_hull_meV_per_atom": 79, "cohesive_energy_eV_per_atom": 4.29, "band_gap_eV": 0.0, "states_at_fermi_level_per_eV_per_atom": 0.27, "unenhanced_sommerfeld_coefficient_mJ_per_K2_per_mol_of_atoms": 0.65, "density_g_per_cm3": 8.5, "volume_Å3_per_atom": 15.2, "magnetic_order": "none", "dimensions_of_bonding": 3, "is_polar": false, "nearest_neighbours_Å": {"Rh–As": 2.39, "Mg–As": 2.64, "Rh–Zn": 2.65}, "neighbours": {"Mg": "3 As (1 at 2.64 and 2 at 2.86 Å) and 10 Rh (2 at 2.84, 4 at 2.99 and 4 at 3.09 Å)", "Rh1": "4 As at 2.46 Å, 4 Mg at 2.84 Å and 4 Rh at 2.88 Å", "Rh2": "2 As at 2.39 Å (92° apart), 2 Zn at 2.65 Å, 4 Rh (2 at 2.85, 1 at 2.88 and 1 at 3.00 Å) and 4 Mg (2 at 2.99 and 2 at 3.09 Å)", "Zn": "8 Rh at 2.65 Å [cube]", "As": "6 Rh (4 at 2.39 and 2 at 2.46 Å) and 3 Mg (1 at 2.64 and 2 at 2.86 Å)"}, "shortest_distances_of_other_pairs_Å": {"Mg–Mg": 3.44, "Zn–Zn": 3.44, "Mg–Zn": 3.49}, "lowest_mixture_of_other_formulas": [{"formula": "Mg5Rh6As", "space_group": "Immm", "share_of_atoms": 0.316, "formation_energy_eV_per_atom": -0.583, "structure_is_from": "Alexandria"}, {"formula": "Mg4Rh7As6", "space_group": "Im-3m", "share_of_atoms": 0.29, "formation_energy_eV_per_atom": -0.699, "structure_is_from": "the Materials Project"}, {"formula": "Rh6Zn5As", "space_group": "Immm", "share_of_atoms": 0.24, "formation_energy_eV_per_atom": -0.507, "structure_is_from": "Alexandria"}, {"formula": "Rh2As", "space_group": "Fm-3m", "share_of_atoms": 0.154, "formation_energy_eV_per_atom": -0.525, "structure_is_from": "the Materials Project"}], "energy_above_that_mixture_meV_per_atom": 79}, "notes_on_the_results": {"notes": ["Through its 3 As, Mg shares edges with 1 Mg and 2 Rh, and corners with 4 Mg (Mg–As–Mg 128°) and 14 Rh. Through its 4 As, Rh1 shares edges with 4 Mg and 6 Rh, and corners with 4 Mg and 8 Rh (Rh–As–Rh 136°). Through its 2 As, Rh2 shares edges with 2 Rh, and corners with 6 Mg and 6 Rh (Rh–As–Rh 92 to 146°). That count leaves out Zn.", "The formation energy is relative to hcp Mg, fcc Rh, hcp Zn and black As (not its usual form).", "No lower state came from starting with parallel spins.", "Its electrons could fill whole bands, but these overlap the next by at least 1.42 eV."]}, "run_times": {"relaxation_and_ground_state": ["The learned potential PET-MAD, first guess at the structure, which DFT may not use (20 atoms): 14 s on 4 vCPUs (AMD EPYC).", "r²SCAN single point, 4 runs (20 atoms): from 28 s (108 k-points, light settings) to 80 s (108 k-points, spin-polarised, light settings) on 4 vCPUs (Intel Xeon), summing to 3.3 min.", "r²SCAN single point (20 atoms, 288 k-points): 14 s on 16 vCPUs (Intel Xeon).", "r²SCAN relaxation, 2 runs (20 atoms): 32 s (126 k-points, 5 steps) and 47 s (288 k-points, 4 steps) on 16 vCPUs (Intel Xeon).", "r²SCAN single point with band energies (20 atoms, 144 k-points, bands at 102 k-points): 44 s on 16 vCPUs (Intel Xeon).", "Together these used 51 vCPU-minutes."]}}